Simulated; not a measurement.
{"material": "amorphous Nb₂O₅", "defect": "interstitial B", "method": "These results are calculated by density functional theory, in the hybrid HSE06 unless a key names another functional. The film is modelled by 6 periodic cells, with no surface, which were chosen from 8 for a low energy and a wide gap. First the learned potential PET-MAD-S 1.6 quenched them from the melt at about 60 K/ps, with springs to keep hot anions from pairing. r²SCAN then aged each by keeping whichever of over 100 local disturbances lowered it, and r²SCAN+rVV10 relaxed it to zero stress. Plain r²SCAN then relaxed its atoms once more. Each site is a random hollow of a cell. The film only relaxes about the defect, and isn't melted or annealed with it, so an impurity that was there during growth may be bonded otherwise. The search can move the defect by a bond or more, and to another place at each charge. Our plane-wave PAW DFT code relaxed each charge at fixed volume and spin, first in r²SCAN (500 eV) from distorted starts and from the neighbouring charges' structures, and then in HSE06 (450 eV) from the best of those, at Γ. Spin–orbit coupling and zero-point motion are left out. Charged cells have Kumagai and Oba's correction, and vertical levels that of Gake et al., both in our own code, with the film's dielectric constants from perturbation theory in r²SCAN, at Γ in one to three of its cells. A carrier that is trapped away from the defect gets a point charge of its own, even in a neutral cell. Where such a neutral has one pair and no spin, the defect's point charge is shifted by the dipole of the ions' moves. With a distant carrier the correction is rough, and can be off by more than the error stated below.", "known_error": "In our tests, mostly on vacancies, H and main-group guests in oxides and nitrides, a site's thermodynamic level in HSE06 moved by 0.05 eV in VASP at the same structures (root mean square), by 0.2 in a cell four times as large, and by 0.2 with 60% more starts, which moved a mean of six sites by 0.1. Most hardly moved, and a few by 1 eV or more. Those starts moved HSE06's vertical levels by 0.4 eV, and formation energies in both HSE06 and r²SCAN by 0.2, apart from two sites in Si₃N₄. Where we compared them, HSE06's gaps of such cells lay from about 1.5 eV under measured ones (SiO₂ and AlN) to about 1 over (Nb₂O₅), so whether a level near an edge is in a real film's gap isn't settled.", "check_against_measurements": "In HSE06, eleven vertical levels in amorphous oxides were 0.9 eV from measured absorption, photoemission and detrapping energies (root mean square), which misses our bar of 0.6, though an absorption also has the attraction that these leave out. The error in a change was 1.2 eV, against 2.1 for predicting none. HSE06's thermodynamic levels in two silicate glasses failed against redox potentials in melts: under 80% of pairs were in order, and changes were worse than predicting none. A melt compensates each charge and these cells don't, and the errors follow the defect's charge, by about 1 eV for each unit.", "warnings": ["Some of these results are doubtful; see the notes after them."], "definitions": "A level is the Fermi level at which two relaxed charges are equal in energy, whatever barrier lies between them. A vertical level keeps the atoms of its first charge, and has no attraction between electron and hole. Each method's edges are its own highest filled and lowest empty levels of the same cell with nothing added. They can be tail states, and they and the film's own traps can lie on the miscoordinated atoms that a fast quench leaves. U is the level at which a charge gains an electron less that at which it loses one. It is given only at sites where every carrier is on or beside the defect, and the spin on the B changes in both steps with no bond between anions made or broken, so its mean needn't be the difference of the mean levels. A carrier counts as spread if under about half of it lies in a sphere of 15 atoms' volume. So small a cell can't hold a shallow, hydrogen-like state. A state with no unpaired electron is spin-restricted. Each method has its own state of each charge, which is the lowest that it found before any correction, except that one with a spread carrier has to be 0.7 eV lower to count, and one with a carrier trapped elsewhere 0.5 eV. Charges that weren't tried can be lower, as the film itself can trap further carriers. A bond is any contact within 0.45 Å of the covalent radii's sum that no third atom bridges at over 80°. But two cations, or two anions, that have two N or O neighbours in common count as bonded only if they share a filled orbital near the gap. Formation energies have the Fermi level at the method's own valence edge, and exchange atoms with α-rhombohedral B. They leave out what the glass itself gained, where undoing the defect shows a gain. If the B held all the change, its formal valence would be the charge.", "charges_tried": ["+3", "+2", "+1"], "sites": 6, "levels": [{"charges": "+3/+2", "above_valence_edge_in_hse06_ev": {"mean": 3.72, "standard_deviation": 0.16, "sites": 6}, "below_conduction_edge_in_hse06_ev": {"mean": 0.6, "standard_deviation": 0.14, "sites": 6}, "above_valence_edge_by_site_in_hse06_ev": [3.78, 3.47, 3.8, 3.63, 3.91, 3.7], "above_valence_edge_where_all_carriers_are_on_or_beside_the_defect_in_hse06_ev": {"mean": 3.6, "standard_deviation": 0.12, "sites": 3}, "above_valence_edge_in_r2scan_ev": {"mean": 2.94, "standard_deviation": 0.11, "sites": 5}, "notes_on_hse06": ["At 3 of the 6 sites a carrier lies mainly on the film's atoms beyond the defect's first neighbours at charge +2, in a trap that the film has anyway or that the defect made.", "At 3 of the 6 sites the spin changes on the atoms beside the B, and hardly on the B itself."]}, {"charges": "+2/+1", "above_valence_edge_in_hse06_ev": {"mean": 3.9, "standard_deviation": 0.16, "sites": 6}, "below_conduction_edge_in_hse06_ev": {"mean": 0.41, "standard_deviation": 0.15, "sites": 6}, "above_valence_edge_by_site_in_hse06_ev": [3.86, 3.92, 4.07, 4.0, 3.93, 3.62], "above_valence_edge_where_all_carriers_are_on_or_beside_the_defect_in_hse06_ev": {"mean": 4.0, "sites": 1}, "above_valence_edge_in_r2scan_ev": {"mean": 2.95, "standard_deviation": 0.19, "sites": 4}, "notes_on_hse06": ["At 3 of the 6 sites a carrier lies mainly on the film's atoms beyond the defect's first neighbours at charge +2 and +1, in a trap that the film has anyway or that the defect made.", "At 2 of the 6 sites a carrier lies mainly on the film's atoms beyond the defect's first neighbours at charge +1, in a trap that the film has anyway or that the defect made.", "At 1 of the 6 sites the spin changes on the atoms beside the B, and hardly on the B itself."]}, {"charges": "+3/+1", "above_valence_edge_in_hse06_ev": {"mean": 3.81, "standard_deviation": 0.11, "sites": 6}, "below_conduction_edge_in_hse06_ev": {"mean": 0.5, "standard_deviation": 0.09, "sites": 6}, "above_valence_edge_by_site_in_hse06_ev": [3.82, 3.69, 3.94, 3.82, 3.92, 3.66], "above_valence_edge_where_all_carriers_are_on_or_beside_the_defect_in_hse06_ev": {"mean": 3.82, "sites": 1}, "above_valence_edge_in_r2scan_ev": {"mean": 2.95, "standard_deviation": 0.12, "sites": 4}, "notes_on_hse06": ["At 5 of the 6 sites a carrier lies mainly on the film's atoms beyond the defect's first neighbours at charge +1, in a trap that the film has anyway or that the defect made."]}], "vertical_levels": [{"from_charge": "+2", "to_charge": "+3", "above_valence_edge_in_hse06_ev": {"mean": 2.37, "standard_deviation": 0.1, "sites": 3}, "below_conduction_edge_in_hse06_ev": {"mean": 1.92, "standard_deviation": 0.14, "sites": 3}, "above_valence_edge_by_site_in_hse06_ev": [null, 2.49, null, 2.31, null, 2.3], "notes_on_hse06": ["At 3 of the 6 sites there is no value, as a carrier lay away from the defect, the orbital nearest the gap wasn't the defect's, the changed state wasn't found on it, or a calculation failed. Any mean leaves such sites out."]}, {"from_charge": "+1", "to_charge": "+2", "above_valence_edge_in_hse06_ev": {"mean": 2.54, "sites": 1}, "below_conduction_edge_in_hse06_ev": {"mean": 1.76, "sites": 1}, "above_valence_edge_by_site_in_hse06_ev": [null, null, null, 2.54, null, null], "notes_on_hse06": ["At 5 of the 6 sites there is no value, as a carrier lay away from the defect, the orbital nearest the gap wasn't the defect's, the changed state wasn't found on it, or a calculation failed. Any mean leaves such sites out."]}], "states_in_hse06": [{"charge": "+3", "sites_where_it_is_the_lowest_of_the_charges_tried_somewhere_in_the_gap": 6, "sites_by_unpaired_electrons": {"0": 6}, "bonds_of_the_added_B": {"O": {"mean_number": 3.0, "mean_length_angstrom": 1.37}}, "formation_energy_in_r2scan_ev": {"mean": -9.27, "standard_deviation": 1.0, "sites": 6}}, {"charge": "+2", "sites_by_where_its_carriers_lie": {"some trapped elsewhere in the film": 3, "on or beside the defect": 3}, "sites_where_it_is_the_lowest_of_the_charges_tried_somewhere_in_the_gap": 5, "sites_by_unpaired_electrons": {"1": 6}, "sites_by_element_with_most_spin": {"Nb": 6}, "the_guests_spin_and_bonds_are_of": "the 3 of these sites with no carrier elsewhere", "spin_on_the_added_B_where_the_state_has_unpaired_electrons": {"mean": 0.01, "standard_deviation": 0.0, "sites": 3}, "bonds_of_the_added_B": {"O": {"mean_number": 3.0, "mean_length_angstrom": 1.37}}, "formation_energy_in_r2scan_ev": {"mean": -6.12, "standard_deviation": 0.9, "sites": 5}}, {"charge": "+1", "sites_by_where_its_carriers_lie": {"some trapped elsewhere in the film": 5, "on or beside the defect": 1}, "sites_where_it_is_the_lowest_of_the_charges_tried_somewhere_in_the_gap": 6, "sites_by_unpaired_electrons": {"2": 4, "0": 2}, "sites_by_element_with_most_spin": {"Nb": 4}, "the_guests_spin_and_bonds_are_of": "the 1 of these sites with no carrier elsewhere", "bonds_of_the_added_B": {"O": {"mean_number": 3.0, "mean_length_angstrom": 1.37}}, "formation_energy_in_r2scan_ev": {"mean": -3.22, "standard_deviation": 0.89, "sites": 4}}], "film": {"cells": 6, "atoms_in_a_cell": {"Nb": 30, "O": 75}, "atoms_of_all_its_cells_by_number_of_bonds_in_r2scan": {"Nb": {"4": 2, "5": 55, "6": 112, "7": 11}, "O": {"1": 3, "2": 316, "3": 127, "4": 4}}, "density_in_r2scan_rvv10_g_per_cm3": 4.32, "static_dielectric_constant_in_r2scan": 28.46, "electronic_dielectric_constant_in_r2scan": 4.97, "gap_in_hse06_ev": 4.31, "gap_in_r2scan_ev": 3.21, "cells_found_to_trap_one_hole_stably_with_nothing_added_in_hse06": "6 of 6", "level_of_that_hole_above_valence_edge_in_hse06_ev": {"mean": 1.13, "standard_deviation": 0.15, "sites": 6}, "cells_found_to_trap_one_electron_stably_with_nothing_added_in_hse06": "6 of 6", "level_of_that_electron_above_valence_edge_in_hse06_ev": {"mean": 3.94, "standard_deviation": 0.12, "sites": 6}}, "notes_on_the_results": {"warnings": ["A later check found that this learned potential's quench tends to leave Nb₂O₅ too open. We haven't tested how that affects the defects."]}, "run_times": ["a batch of r²SCAN relaxations in our DFT code, 117 runs (105 to 106 atoms): 14 to 963 s each on 16 vCPUs (AMD EPYC, Intel Xeon).", "a batch of HSE06 relaxations in our DFT code, 39 runs (105 to 106 atoms): 50 to 889 s each on 16 vCPUs (AMD EPYC, Intel Xeon).", "a batch of HSE06 single points in our DFT code, 3 runs (106 atoms): 46 to 115 s each on 16 vCPUs (AMD EPYC).", "a further r²SCAN relaxation in our DFT code, 5 runs (106 atoms): 20 to 303 s each on 8 vCPUs (Intel Xeon).", "a further HSE06 relaxation in our DFT code, 8 runs (106 atoms): 136 to 1,150 s each on 8 vCPUs (Intel Xeon).", "a further r²SCAN relaxation in our DFT code (106 atoms): 29 s on 16 vCPUs (Intel Xeon).", "a further HSE06 relaxation in our DFT code, 5 runs (106 atoms): 77 to 655 s each on 16 vCPUs (Intel Xeon)."]}